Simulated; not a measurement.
{"formula": "CrGe", "space_group": "P2_13", "property": "phonon spectrum", "method": {"name": "harmonic phonons by finite displacements in r²SCAN", "program": "The DFT code for the forces and phonopy 4.13 for the interpolation, with our own scripts for the force constants and sums", "known_error": "In our tests on crystals that r²SCAN makes magnetic metals, the highest optical frequency at Γ, without any longitudinal shift, was typically 4% from the measured one and at worst 19% (12 crystals), but it gave a stable ferromagnet (hcp Co) a large imaginary mode in two programs."}, "notes": ["The force constants are from frozen waves at 9 distinct wavevectors, on a superlattice that is at least 13 Å across.", "Its magnetic state has less symmetry than its space group, as has any distortion that comes with it, which can split modes, and where it makes two kinds of one named point, the softer is listed.", "The electrons are smeared by 0.15 eV, which weakens any anomaly that comes from the Fermi surface.", "The sums over the modes are given whether or not the crystal survives to each temperature, and leave out anharmonicity, thermal expansion, the electrons' part and the spins' part.", "The k-points can move a metal's low modes far: in our tests a denser mesh raised one by half in one metal, and made a large imaginary one real in another.", "An instability that the Fermi surface causes between the calculated wavevectors could be missed, as could a weak one to a uniform strain.", "The Debye temperature is that of a Debye spectrum with the same mean frequency, and can lie far from the usual one, which rests on the sound waves.", "The dispersion's lines are in the reciprocal axes of the conventional cell, and run from Γ up to the wave that doubles the primitive cell. A point with * is interpolated, which is least sure for the lowest branches, and can make a real mode imaginary. The moments make some equivalent directions unlike. Each line is only one of those, and its indices don't say which.", "The remaining notes are on the crystal's structure and ground state.", "r²SCAN puts the magnetic metals Cr, Fe and Co too low in energy beside many of their compounds, so one that has been made can seem unstable, most of all where that element is among its competing phases.", "A non-collinear magnetic order, of which none was calculated, may be lower.", "r²SCAN can give a metal moments that are too large, or that the real one lacks, and can choose the wrong order.", "r²SCAN's large moments on Cr made several metals' volumes over 5% too large in our tests."], "caution": "The crystal's structure or ground state is in some doubt; see the notes after the results.", "structure": {"cell": {"a": 4.895}, "sites": [["Cr", "4a", 0.1128, 0.1128, 0.1128], ["Ge", "4a", 0.4039, 0.4039, 0.4039]], "relaxed_in": "r²SCAN", "starting_structure": "a calculated one from the Materials Project"}, "values": {"has_imaginary_modes": false, "highest_frequency_cm-1": 292, "optical_frequencies_at_gamma_cm-1": [109, 109, 111, 116, 134, 142, 142, 144, 195, 197, 201, 201, 207, 209, 220, 232, 233, 240, 279, 283, 289], "frequencies_at_zone_boundary_cm-1": {"X": [74, 74, 98, 98, 114, 114, 117, 117, 138, 138, 151, 151, 180, 180, 198, 198, 217, 217, 228, 228, 268, 268, 284, 284], "M": [86, 86, 99, 99, 119, 119, 127, 127, 144, 144, 163, 163, 201, 201, 204, 204, 212, 212, 223, 223, 271, 271, 282, 282], "R": [109, 109, 109, 109, 126, 126, 126, 126, 145, 145, 145, 145, 190, 190, 190, 190, 227, 227, 227, 227, 270, 270, 270, 270]}, "dispersion_cm-1": {"(ζ, 0, 0)": {"ζ = 0": [0, 0, 0, 109, 109, 111, 116, 134, 141, 142, 144, 195, 197, 201, 201, 207, 209, 220, 232, 233, 240, 279, 283, 289], "ζ = 1/8*": [24, 29, 40, 107, 107, 110, 117, 136, 138, 139, 145, 184, 197, 202, 204, 210, 211, 221, 230, 232, 240, 278, 283, 288], "ζ = 1/4*": [48, 53, 76, 102, 105, 108, 118, 132, 133, 139, 148, 172, 194, 200, 208, 212, 215, 221, 224, 228, 247, 276, 282, 285], "ζ = 3/8*": [67, 73, 90, 96, 106, 115, 119, 127, 128, 142, 150, 163, 191, 195, 206, 209, 217, 217, 222, 226, 258, 274, 281, 281], "ζ = 1/2": [81, 81, 88, 88, 109, 109, 125, 125, 138, 138, 154, 154, 192, 192, 204, 204, 217, 217, 224, 224, 268, 268, 280, 280]}, "(ζ, ζ, 0)": {"ζ = 0": [0, 0, 0, 109, 109, 111, 116, 134, 141, 142, 144, 195, 197, 201, 201, 207, 209, 220, 232, 233, 240, 279, 283, 289], "ζ = 1/8*": [33, 37, 57, 104, 109, 111, 117, 130, 134, 137, 151, 179, 196, 199, 204, 210, 210, 221, 227, 235, 242, 279, 282, 288], "ζ = 1/4*": [63, 67, 94, 104, 108, 112, 118, 119, 126, 140, 157, 161, 186, 192, 207, 210, 214, 220, 222, 229, 254, 276, 280, 284], "ζ = 3/8*": [84, 89, 93, 102, 106, 109, 121, 124, 127, 144, 152, 158, 186, 192, 204, 211, 215, 217, 220, 222, 262, 269, 279, 281], "ζ = 1/2": [95, 95, 96, 96, 107, 107, 123, 123, 135, 135, 153, 153, 200, 200, 200, 200, 218, 218, 218, 218, 265, 265, 279, 279]}, "(ζ, ζ, ζ)": {"ζ = 0": [0, 0, 0, 109, 109, 111, 116, 134, 141, 142, 144, 195, 197, 201, 201, 207, 209, 220, 232, 233, 240, 279, 283, 289], "ζ = 1/8*": [43, 48, 68, 102, 111, 112, 118, 130, 133, 139, 151, 177, 193, 199, 201, 208, 215, 220, 231, 235, 244, 279, 281, 288], "ζ = 1/4": [76, 84, 94, 109, 114, 117, 119, 126, 133, 143, 157, 159, 190, 194, 200, 206, 207, 219, 230, 232, 258, 276, 278, 284], "ζ = 3/8*": [98, 104, 105, 110, 114, 118, 124, 131, 136, 143, 154, 158, 189, 192, 195, 198, 213, 221, 227, 231, 266, 271, 275, 277], "ζ = 1/2": [109, 109, 109, 109, 126, 126, 126, 126, 145, 145, 145, 145, 190, 190, 190, 190, 227, 227, 227, 227, 270, 270, 270, 270]}}, "density_of_states": {"bin_width_cm-1": 20, "percent_of_modes": [0, 0, 1, 3, 8, 14, 11, 10, 2, 11, 14, 9, 2, 9, 6]}, "mean_frequency_cm-1": 175, "mean_frequency_by_element_cm-1": {"Cr": 195, "Ge": 155}, "debye_temperature_of_the_mean_frequency_K": 336, "widest_gap_cm-1": 0, "zero_point_energy_meV_per_atom": 32.5, "vibrational_free_energy_meV_per_atom": {"50 K": 32, "100 K": 29, "200 K": 12, "298 K": -16, "600 K": -145, "1000 K": -375}, "vibrational_entropy_J_per_K_mol_atoms": {"50 K": 2.4, "100 K": 9.8, "200 K": 22.8, "298 K": 31.8, "600 K": 48.7, "1000 K": 61.3}, "isochoric_heat_capacity_J_per_K_mol_atoms": {"50 K": 6.1, "100 K": 15.2, "200 K": 21.6, "298 K": 23.4, "600 K": 24.5, "1000 K": 24.8}, "isochoric_specific_heat_at_298_K_J_per_g_K": 0.375, "mean_on_site_force_constant_N_per_m": {"Cr": 126, "Ge": 121}, "rms_displacement_along_one_axis_at_298_K_Å": {"Cr": 0.078, "Ge": 0.083}, "rms_displacement_along_one_axis_at_0_K_Å": {"Cr": 0.044, "Ge": 0.042}}, "measured": ["Measured: Debye temperature 480 K (single crystal, calorimetric, T^3 term of the specific heat below 10 K)."], "ground_state": {"method": "r²SCAN", "program": "dft", "energy_above_hull_meV_per_atom": 69, "magnetic_order": "antiferromagnetic"}, "notes_on_the_results": {"notes": ["The zone's boundary is listed only where a wave doubles the cell. The softest mode there has 65% of its kinetic energy on Ge and 35% on Cr, and moves the atoms mostly across the wavevector. Ge moves furthest.", "The spectrum has no gap wider than 6 cm⁻¹.", "The forces are those of its calculated antiferromagnetic order at 0 K.", "The remaining notes are on the crystal's structure and ground state.", "In its magnetic order, a distortion strains the crystal by up to 0.4% and shifts atoms by up to 0.07 Å, which is averaged out in the structure that is given."]}, "run_times": {"this_property": ["r²SCAN single point, 79 runs (spin-polarised): from 39 s (8 atoms, 1,024 k-points) to 7.7 min (32 atoms, 256 k-points) on 16 vCPUs (AMD EPYC), summing to 4.7 h.", "phonopy, phonon spectrum and thermal properties from given force constants (8 atoms): 2 s on 4 vCPUs (AMD EPYC).", "phonopy, phonon density of states from given force constants (8 atoms): 2 s on 4 vCPUs (AMD EPYC).", "phonopy, phonon dispersion from given force constants (8 atoms): 2 s on 4 vCPUs (AMD EPYC).", "Together these used 75 vCPU-hours."]}}